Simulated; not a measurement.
{"title": "Cu dissolved in ZrB₂", "series": ["Cu in conducting borides, oxides and phosphides, between the sites", "Cu in conducting borides, oxides and phosphides, on a metal's site", "Cu in conducting borides, oxides and phosphides, on a non-metal's site", "Guests in ZrB₂, between the sites", "Guests in ZrB₂, on the B site", "Guests in ZrB₂, on the Zr site"], "method": "Plane-wave PAW DFT in our DFT code, in a neutral periodic cell of the ideal crystal, of fixed size, at 0 K, with no zero-point energy or spin–orbit coupling. The learned potential PET-OMat-S 1.0 proposed starting structures, and gives none of the values. r²SCAN relaxed them with quicker settings: a 2×2×2 k-mesh, a smearing of 0.2 eV, coarser grids, larger cores for a host's late metals, and plane waves that fade out around 390 eV. r²SCAN's energies are single points at those structures, on a 5×5×5 mesh (interpolated from a coarser one) with that cutoff at 450 eV and a search for lower electronic and magnetic states, and are extrapolated from a smearing of 0.1 eV to none. PBEsol, RPBE and optB86b-vdW gave single points on the coarse mesh, with spin only where r²SCAN has moments and with those structures stretched to each one's own lattice, and take r²SCAN's correction for the mesh.", "definitions": "A solution energy is that of putting one guest atom in the crystal, and is positive where that costs energy. The guest comes from face-centred cubic Cu. A removed host atom goes to a reservoir at either of two limits. Each is where the host meets that pure element (hexagonal close-packed Zr; α-rhombohedral B) or, if that comes first, where the other element's vacancies cost nothing. Each method has its own limits, which are named as in r²SCAN. These are outer bounds, which ignore antisites, the host's other compounds and any that the guest would form. A relaxation volume is by how much the defect would swell the crystal at a fixed shape (which the bulk modulus also assumes), from the cell's pressure. The strain energy is roughly what that swelling would take off the solution energy, and hasn't been taken off. A route's highest saddle includes the making of any vacancy, and so is its activation energy in equilibrium, along its easiest direction. Routes and sites that aren't listed aren't compared, and may be lower.", "known_errors": "These solution energies haven't been checked against measurements. Interstitials' barriers in compounds haven't been checked against measurements. In compounds, activation energies were on average 51% off the measured ones, and 9 of 10 were too high. That misses our mark for the values. In tests, a final mesh 1.6 times as dense moved 9 solution energies by 0.03 eV on average (0.9% of their size, and 0.06 eV at most). Cells of twice the size moved 15 solution energies by 0.05 eV on average (1.4% of their size, and 0.19 eV at most). VASP in our DFT code's place moved 9 solution energies by 0.01 eV on average (0.3% of their size, and 0.03 eV at most).", "doubts": ["Some of these results are doubtful; see the notes after them."], "host": {"name": "ZrB₂", "structure": "AlB₂ type", "space_group": "P6/mmm (191)", "r²SCAN lattice constants, Å": [3.168, 3.168, 3.551], "r²SCAN bulk modulus, GPa": 243, "supercell": "192 sites, at least 12.67 Å from their images", "formation energy, eV per atom": {"r²SCAN": -1.07, "PBEsol": -1.08, "RPBE": -1.0, "optB86b-vdW": -1.05}, "r²SCAN mean Bader charges, e": {"Zr": 1.65, "B": -0.83}, "r²SCAN chemical potentials, in eV from the pure elements'": {"Zr-rich": {"Zr": 0.0, "B": -1.6}, "B-rich": {"Zr": -3.2, "B": 0.0}}}, "sites": {"on the Zr site": {"solution energy, eV": {"against pure Zr": {"r²SCAN": 4.93, "PBEsol": 5.08, "RPBE": 4.7, "optB86b-vdW": 4.95}, "Zr-rich": {"r²SCAN": 4.93, "PBEsol": 5.08, "RPBE": 4.7, "optB86b-vdW": 4.95}, "B-rich": {"r²SCAN": 1.73, "PBEsol": 1.83, "RPBE": 1.71, "optB86b-vdW": 1.79}}, "agreement": "r²SCAN, PBEsol, RPBE and optB86b-vdW put its value against pure Zr from 4.70 to 5.08 eV, a spread of 8% of r²SCAN's value.", "in r²SCAN": {"guest's nearest atoms' distances, Å": {"B": [2.23, 2.23, 2.24, 2.24, 2.24, 2.24]}, "guest's Bader charge, e": 0.43, "guest's Bader volume, Å³": 10.8, "guest's moment, μB": 0.0, "relaxation volume, Å³": -2.3, "those distances in the perfect crystal, Å": {"B": [2.55, 2.55, 2.55, 2.55, 2.55, 2.55, 2.55, 2.55, 2.55, 2.55, 2.55, 2.55], "Zr": [3.17, 3.17, 3.17, 3.17, 3.17, 3.17]}, "guest's distance from the site, Å": 0.51, "largest move of a host atom, Å": 0.04, "strain energy of the fixed cell, eV": 0.0, "atoms around the guest (x y z from it, Å)": "B 1.58 0.91 -1.29; B 0.00 1.83 -1.29; B 1.58 -0.91 -1.29; B 0.00 -1.83 -1.29; B -1.59 -0.92 -1.29; B -1.59 0.91 -1.29; B 1.56 0.90 2.28; B 0.00 1.80 2.28; B 1.56 -0.90 2.29; B 0.00 -1.81 2.29; B -1.57 -0.90 2.28; B -1.57 0.90 2.29; Zr 0.00 0.00 -3.08; Zr 1.56 2.71 0.52; Zr 3.13 0.00 0.52; Zr 1.56 -2.71 0.51; Zr -1.57 2.71 0.52; Zr -1.57 -2.71 0.52; Zr -3.13 0.00 0.52"}}, "on the B site": {"solution energy, eV": {"against pure B": {"r²SCAN": 2.38, "PBEsol": 2.51, "RPBE": 2.51, "optB86b-vdW": 2.51}, "Zr-rich": {"r²SCAN": 0.78, "PBEsol": 0.89, "RPBE": 1.01, "optB86b-vdW": 0.93}, "B-rich": {"r²SCAN": 2.38, "PBEsol": 2.51, "RPBE": 2.51, "optB86b-vdW": 2.51}}, "agreement": "r²SCAN, PBEsol, RPBE and optB86b-vdW put its value against pure B from 2.38 to 2.51 eV, a spread of 5% of r²SCAN's value.", "in r²SCAN": {"guest's nearest atoms' distances, Å": {"B": [1.97, 1.97, 1.97]}, "guest's Bader charge, e": -0.83, "guest's Bader volume, Å³": 12.2, "guest's moment, μB": 0.0, "relaxation volume, Å³": 9.0, "those distances in the perfect crystal, Å": {"B": [1.83, 1.83, 1.83]}, "guest's distance from the site, Å": 0.0, "largest move of a host atom, Å": 0.15, "strain energy of the fixed cell, eV": 0.03, "atoms around the guest (x y z from it, Å)": "B -1.71 0.99 0.00; B 0.00 -1.97 0.00; B 1.71 0.99 0.00; Zr 1.61 -0.93 -1.80; Zr 1.61 -0.93 1.80; Zr 0.00 1.86 1.80; Zr -1.61 -0.93 -1.80; Zr 0.00 1.86 -1.80; Zr -1.61 -0.93 1.80; B 3.20 0.01 0.00; B 1.59 -2.78 0.00; B 1.61 2.76 0.00; B -1.59 -2.78 0.00; B -1.61 2.76 0.00; B -3.20 0.01 0.00"}}, "added, as an interstitial": {"solution energy, eV": {"r²SCAN": 6.57, "PBEsol": 6.76, "RPBE": 6.54, "optB86b-vdW": 6.6}, "agreement": "r²SCAN, PBEsol, RPBE and optB86b-vdW put it from 6.54 to 6.76 eV, a spread of 3% of r²SCAN's value.", "in r²SCAN": {"form": "The guest is on a site of B, 0.09 Å from its centre. Empty or shared site: B (1.7 Å from the guest). An atom of B (2.0 Å from the guest) lies off the sites, 1.44 Å from an atom of B. An atom of B (2.0 Å from the guest) lies off the sites, 1.44 Å from an atom of B.", "guest's nearest atoms' distances, Å": {"B": [2.0, 2.0, 2.0, 2.0]}, "guest's moment, μB": 0.0, "relaxation volume, Å³": 21.2, "atoms around the guest (x y z from it, Å)": "B -1.26 1.56 0.00; B -1.98 0.31 0.00; B 0.05 -2.00 0.00; B 1.76 0.96 0.00; Zr 1.67 -0.96 -1.80; Zr 1.67 -0.96 1.80; Zr -1.56 -1.05 -1.85; Zr -1.56 -1.05 1.85; Zr 0.13 1.88 -1.85; Zr 0.13 1.88 1.85; B -1.54 -2.85 0.00; B 1.70 2.76 0.00; B 1.64 -2.81 0.00; B 3.25 -0.02 0.00; B -1.42 3.07 0.00; B -3.37 -0.31 0.00", "strain energy of the fixed cell, eV": 0.17}}}, "compared": {"Zr-rich": {"lowest of these sites": {"r²SCAN": "B site", "PBEsol": "B site", "RPBE": "B site", "optB86b-vdW": "B site"}, "each route's highest saddle over the guest on its lowest site, eV": {"as an interstitial": {"r²SCAN": 8.31, "PBEsol": 8.13, "RPBE": 8.06, "optB86b-vdW": 8.08}, "by Zr vacancies": {"r²SCAN": 13.62, "PBEsol": 14.3, "RPBE": 12.84, "optB86b-vdW": 13.63}}, "lowest of these routes": {"r²SCAN": "as an interstitial", "PBEsol": "as an interstitial", "RPBE": "as an interstitial", "optB86b-vdW": "as an interstitial"}}, "B-rich": {"lowest of these sites": {"r²SCAN": "Zr site", "PBEsol": "Zr site", "RPBE": "Zr site", "optB86b-vdW": "Zr site"}, "each route's highest saddle over the guest on its lowest site, eV": {"as an interstitial": {"r²SCAN": 7.36, "PBEsol": 7.18, "RPBE": 7.36, "optB86b-vdW": 7.23}, "by Zr vacancies": {"r²SCAN": 6.28, "PBEsol": 6.87, "RPBE": 6.17, "optB86b-vdW": 6.46}}, "lowest of these routes": {"r²SCAN": "by Zr vacancies", "PBEsol": "by Zr vacancies", "RPBE": "by Zr vacancies", "optB86b-vdW": "by Zr vacancies"}}}, "notes_on_the_results": {"doubts": ["In r²SCAN the guest and a vacancy on the Zr sites still repel by 0.44 eV when 5.49 Å apart. If that comes from the cell's size, that site's solution, binding and activation energies are off by up to as much.", "The route as an interstitial has doubts, which its own record lists.", "The route by Zr vacancies has doubts, which its own record lists."]}, "run_times": ["r²SCAN relaxation of the perfect supercell, in our DFT code (192 atoms): 78 s on 16 vCPUs (AMD EPYC).", "r²SCAN single points at the full cutoff, on the fine mesh with a search for lower electronic states, and on the coarse mesh, in our DFT code, 7 runs (192 to 193 atoms): 702 to 1,288 s each on 16 vCPUs (AMD EPYC).", "single points in PBEsol, RPBE, optB86b-vdW, in our DFT code, 4 runs (192 to 193 atoms): 159 to 1,338 s each on 8 vCPUs (AMD EPYC).", "relaxations of a reference crystal or molecule in each functional, in our DFT code, 8 runs (1 to 36 atoms): 7 to 37 s each on 8 vCPUs (AMD EPYC).", "a search for single sites' forms with the learned potential PET-OMat-S 1.0, which only proposes structures, 2 runs (192 atoms): 91 to 170 s each on 4 vCPUs (Intel Xeon).", "r²SCAN relaxations of one site, in our DFT code, 2 runs (192 atoms): 94 to 155 s each on 8 vCPUs (AMD EPYC).", "r²SCAN single points at the full cutoff, on the fine mesh with a search for lower electronic states, and on the coarse mesh, in our DFT code (192 atoms): 493 s on 32 vCPUs (AMD EPYC).", "a search for forms and paths with the learned potential PET-OMat-S 1.0, which only proposes structures (193 atoms): 1,489 s on 8 vCPUs (Intel Xeon).", "a stretch of the search for the lowest path, which is many r²SCAN relaxations and elastic bands, in our DFT code, 5 runs (193 atoms): 3 to 3,321 s each on 16 vCPUs (AMD EPYC).", "single points in HSE06, in our DFT code (193 atoms): 58 s on one H200."]}